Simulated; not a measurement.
{"formula": "Na3MnF6", "space_group": "P2_1/c", "property": "orbital make-up of the electronic states", "method": {"name": "r²SCAN+U (U = 1.7 eV on Mn), with Löwdin's projections of the states", "program": "our DFT code", "known_error": "In our tests on eleven compounds of Cr to Ni, VASP's U, which acts on other orbitals than our DFT code's, gave the d states 1 to 9 points more of the valence edge, in one made the lowest empty state another band's, and moved the d states' centre up by up to 0.4 eV and the anion's p down by up to 0.6 in the five where those were compared, while another choice of orbitals often changes a share by 10 to 60% of itself."}, "notes": ["Our DFT code projects the states on free atoms' orbitals, made orthogonal by Löwdin's method, and our own script averages over energy, so counts and shares are approximate.", "A shell's centre is the mean energy of the middle 80% of its filled states, over all its element's atoms, and its marks are the means around their 10% and 90% points. Its count includes its share of the bonds, so a formally empty shell has one too.", "What a shell has below the lowest energy that is counted, as in the 2s bands of N, O and F, is left out, so its count can be short.", "Energies are from the valence-band top, and states are counted down to −12 eV. A shell may have gaps between its marks, so its centre is a mean and needn't be a level. Weight in a distant band can pull a mark far out, and the centre too.", "The U lowers the filled states of the shell that it acts on and raises the empty ones, so these figures depend on its size.", "The shares of the highest filled and the lowest empty state are means over any states that are degenerate with them. Those within 0.3 eV can differ, since a flatter band nearby can outweigh that state.", "The rest of the states lies in shells that aren't named, such as most elements' outer s, or in no orbital, as between the atoms. Most metals' empty p shells aren't projected on, so their neighbours' counts and shares take in part of that weight.", "The remaining notes are on the crystal's structure and ground state.", "In our tests on five chlorides and bromides, the gap in r²SCAN with a U was up to 1.5 eV too narrow. We have tested no fluoride, whose gap may be several eV too narrow.", "r²SCAN+U can choose the wrong magnetic order, or give one to a crystal that really has none."], "caution": "The crystal's structure or ground state is in some doubt; see the notes after the results.", "structure": {"cell": {"a": 5.409, "b": 5.65, "c": 9.596, "beta": 122.46}, "sites": [["Na", "2a", 0, 0, 0], ["Na", "4e", 0.2669, 0.0608, 0.7528], ["Mn", "2d", 0.5, 0, 0.5], ["F", "4e", 0.1391, 0.0599, 0.2628], ["F", "4e", 0.2816, 0.6754, 0.0609], ["F", "4e", 0.4034, 0.2217, 0.0694]], "relaxed_in": "r²SCAN+U (U = 1.7 eV on Mn)", "starting_structure": "a measured one from the Crystallography Open Database"}, "values": {"filled_shells": {"Mn 3d": {"electrons_per_atom": 4.7, "centre_eV": -3.84, "lower_mark_eV": -6.0, "upper_mark_eV": -0.9}, "F 2p": {"electrons_per_atom": 5.7, "centre_eV": -3.64, "lower_mark_eV": -5.3, "upper_mark_eV": -2.4}}, "shares_within_0.3_eV_of_the_valence_band_top_percent": {"Mn 3d": 51, "F 2p": 47, "the rest": 3}, "shares_within_0.3_eV_of_the_conduction_band_bottom_percent": {"Mn 3d": 65, "F 2p": 31, "the rest": 4}, "shares_of_the_highest_filled_state_percent": {"Mn 3d": 50, "F 2p": 48, "the rest": 2}, "shares_of_the_lowest_empty_state_percent": {"Mn 3d": 66, "F 2p": 30, "the rest": 5}, "other_spins_edge_below_the_valence_band_top_eV": 2.19, "other_spins_edge_above_the_conduction_band_bottom_eV": 2.09, "top_and_bottom_have_opposite_spins": false}, "ground_state": {"method": "r²SCAN+U", "program": "our DFT code", "energy_above_hull_meV_per_atom": 0, "magnetic_order": "ferromagnetic", "kind_of_order_is_decided_in_this_method": false}, "notes_on_the_results": {"notes": ["The remaining notes are on the crystal's structure and ground state.", "The magnetic order is undecided, since the lowest states are too close to rank with confidence.", "The electrons with a U may settle in several states, and this is the lowest that a search found in this cell."]}, "run_times": {"this_property": ["Our DFT code, r²SCAN+U single point with density of states (20 atoms, 75 k-points, 700-point k-mesh for the density of states, spin-polarised): 93 s on 16 vCPUs (AMD EPYC)."]}}